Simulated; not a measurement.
{"formula": "Nd3TaO7", "space_group": "C222_1", "property": "Raman spectrum", "method": {"name": "harmonic modes at Γ, from force constants, Born charges and Raman tensors by perturbation theory in r²SCAN, with Placzek's formula for a powder's areas at 532 nm and 300 K, off resonance", "program": "Our DFT code, with our own scripts for the modes, their symmetries and their areas", "known_error": "In our tests on 40 insulators, half of 110 measured Raman lines were met within 1.4%, and nine in ten within 7%; the line of largest area was the one that is measured strongest in 8 of 10 crystals (whose spectra we took from memory), and no efficiency was set against a measured one."}, "notes": ["Strongest means of largest area. Widths aren't calculated, and a narrow line may stand taller.", "Only a few kinds of bond are examined in naming a mode's motion, so it may also stretch others.", "Polar modes are given at their transverse frequencies, with only the Raman area that is scattered within about 15 cm⁻¹ of those. Their longitudinal and oblique waves scatter at other frequencies, and are left out of the lines, the total and the shares.", "Our tests of these vibrations against measurement had no crystal with a partly filled 4f shell in the core.", "Stability away from Γ wasn't calculated.", "The values leave out spin–orbit coupling.", "The remaining notes are on the crystal's structure and ground state.", "Nd is calculated as trivalent, with its 4f electrons held in the core, so their moment and levels are left out. Its PAW file is pslibrary's, regenerated with an added f projector that was set by agreement with VASP.", "The gap in r²SCAN is usually too narrow, but the 4f levels that are left out, above all Pr's and Tb's, can really lie inside a wide gap, and make the real one narrower still.", "With spin–orbit coupling a gap in r²SCAN is usually too narrow, so it needn't be nearer the real one than the gap without.", "The ground state's values with spin–orbit coupling are our DFT code's without it, plus the changes that VASP finds in r²SCAN, since our DFT code can't add it with our PAW files that hold 4f electrons in the core."], "caution": "Some of these results are doubtful; see the notes after them.", "values": {"lines_allowed_by_symmetry": 63, "strongest_line_cm-1": 368, "strongest_line_percent_of_area": 17, "strongest_line_efficiency_1e-9_per_cm_per_sr": 110, "total_efficiency_1e-9_per_cm_per_sr": 660, "lines": [{"frequency_cm-1": 75, "symmetry": "B1", "area_percent_of_strongest": 7, "kinetic_energy_and_motion": "Nd 59%, Ta 25%, O 17%"}, {"frequency_cm-1": 78, "symmetry": "A", "area_percent_of_strongest": 22, "kinetic_energy_and_motion": "Nd 90%"}, {"frequency_cm-1": 78, "symmetry": "B3", "area_percent_of_strongest": "<1", "kinetic_energy_and_motion": "Nd 88%"}, {"frequency_cm-1": 83, "symmetry": "B2", "area_percent_of_strongest": "<1", "kinetic_energy_and_motion": "Nd 65%, Ta 24%"}, {"frequency_cm-1": 85, "symmetry": "B1", "area_percent_of_strongest": 6, "kinetic_energy_and_motion": "Nd 42%, Ta 42%, O 16%"}, {"frequency_cm-1": 93, "symmetry": "A", "area_percent_of_strongest": 32, "kinetic_energy_and_motion": "Nd 79%, Ta 18%"}, {"frequency_cm-1": 95, "symmetry": "B1", "area_percent_of_strongest": "<1", "kinetic_energy_and_motion": "Nd 87%"}, {"frequency_cm-1": 122, "symmetry": "B2", "area_percent_of_strongest": "<1", "kinetic_energy_and_motion": "O 68%, Nd 30%"}, {"frequency_cm-1": 124, "symmetry": "B1", "area_percent_of_strongest": "<1", "kinetic_energy_and_motion": "Nd 77%"}, {"frequency_cm-1": 126, "symmetry": "B3", "area_percent_of_strongest": "<1", "kinetic_energy_and_motion": "Nd 83%"}, {"frequency_cm-1": 130, "symmetry": "A", "area_percent_of_strongest": 14, "kinetic_energy_and_motion": "Nd 98%"}, {"frequency_cm-1": 134, "symmetry": "B1", "area_percent_of_strongest": 4, "kinetic_energy_and_motion": "Nd 86%"}, {"frequency_cm-1": 143, "symmetry": "B1", "area_percent_of_strongest": 1, "kinetic_energy_and_motion": "Nd 45%, Ta 35%, O 20%"}, {"frequency_cm-1": 147, "symmetry": "A", "area_percent_of_strongest": 11, "kinetic_energy_and_motion": "Ta 55%, O 25%, Nd 21%"}, {"frequency_cm-1": 153, "symmetry": "B3", "area_percent_of_strongest": 3, "kinetic_energy_and_motion": "Nd 45%, O 28%, Ta 27%"}, {"frequency_cm-1": 161, "symmetry": "B1", "area_percent_of_strongest": 19, "kinetic_energy_and_motion": "O 44%, Ta 40%, Nd 16%"}, {"frequency_cm-1": 171, "symmetry": "B2", "area_percent_of_strongest": 3, "kinetic_energy_and_motion": "Nd 85%"}, {"frequency_cm-1": 184, "symmetry": "A", "area_percent_of_strongest": 5, "kinetic_energy_and_motion": "Nd 91%"}, {"frequency_cm-1": 184, "symmetry": "B2", "area_percent_of_strongest": 1, "kinetic_energy_and_motion": "Nd 72%, O 23%"}, {"frequency_cm-1": 185, "symmetry": "B3", "area_percent_of_strongest": "<1", "kinetic_energy_and_motion": "Nd 96%"}, {"frequency_cm-1": 191, "symmetry": "B2", "area_percent_of_strongest": "<1", "kinetic_energy_and_motion": "Nd 70%, Ta 20%"}, {"frequency_cm-1": 202, "symmetry": "B2", "area_percent_of_strongest": "<1", "kinetic_energy_and_motion": "Ta 72%, O 17%"}, {"frequency_cm-1": 233, "symmetry": "B1", "area_percent_of_strongest": 13, "kinetic_energy_and_motion": "O 95%"}, {"frequency_cm-1": 235, "symmetry": "B2", "area_percent_of_strongest": 2, "kinetic_energy_and_motion": "Nd 79%"}, {"frequency_cm-1": 246, "symmetry": "B1", "area_percent_of_strongest": 4, "kinetic_energy_and_motion": "O 90%"}, {"frequency_cm-1": 256, "symmetry": "B3", "area_percent_of_strongest": 2, "kinetic_energy_and_motion": "O 88%"}, {"frequency_cm-1": 266, "symmetry": "A", "area_percent_of_strongest": 31, "kinetic_energy_and_motion": "O 96%"}, {"frequency_cm-1": 273, "symmetry": "B2", "area_percent_of_strongest": 5, "kinetic_energy_and_motion": "O 92%"}, {"frequency_cm-1": 281, "symmetry": "B1", "area_percent_of_strongest": 15, "kinetic_energy_and_motion": "O 95%"}, {"frequency_cm-1": 287, "symmetry": "B1", "area_percent_of_strongest": 2, "kinetic_energy_and_motion": "O 95%"}, {"frequency_cm-1": 287, "symmetry": "A", "area_percent_of_strongest": 17, "kinetic_energy_and_motion": "O 80%"}, {"frequency_cm-1": 287, "symmetry": "B2", "area_percent_of_strongest": 3, "kinetic_energy_and_motion": "O 86%"}, {"frequency_cm-1": 305, "symmetry": "A", "area_percent_of_strongest": 9, "kinetic_energy_and_motion": "O 90%"}, {"frequency_cm-1": 313, "symmetry": "B3", "area_percent_of_strongest": 4, "kinetic_energy_and_motion": "O 86%"}, {"frequency_cm-1": 319, "symmetry": "B3", "area_percent_of_strongest": 2, "kinetic_energy_and_motion": "O 85%"}, {"frequency_cm-1": 329, "symmetry": "A", "area_percent_of_strongest": 7, "kinetic_energy_and_motion": "O 91%"}, {"frequency_cm-1": 337, "symmetry": "B3", "area_percent_of_strongest": 3, "kinetic_energy_and_motion": "O 96%"}, {"frequency_cm-1": 337, "symmetry": "B1", "area_percent_of_strongest": 1, "kinetic_energy_and_motion": "O 94%"}, {"frequency_cm-1": 345, "symmetry": "B2", "area_percent_of_strongest": "<1", "kinetic_energy_and_motion": "O 67%, Ta 29%"}, {"frequency_cm-1": 368, "symmetry": "B3", "area_percent_of_strongest": 100, "kinetic_energy_and_motion": "O 99%"}, {"frequency_cm-1": 373, "symmetry": "B2", "area_percent_of_strongest": 21, "kinetic_energy_and_motion": "O 99%"}, {"frequency_cm-1": 382, "symmetry": "B3", "area_percent_of_strongest": 20, "kinetic_energy_and_motion": "O 99%"}, {"frequency_cm-1": 389, "symmetry": "B1", "area_percent_of_strongest": 1, "kinetic_energy_and_motion": "O 96%"}, {"frequency_cm-1": 394, "symmetry": "B2", "area_percent_of_strongest": "<1", "kinetic_energy_and_motion": "O 96%"}, {"frequency_cm-1": 406, "symmetry": "A", "area_percent_of_strongest": 38, "kinetic_energy_and_motion": "O 99%"}, {"frequency_cm-1": 409, "symmetry": "B3", "area_percent_of_strongest": "<1", "kinetic_energy_and_motion": "O 93%"}, {"frequency_cm-1": 428, "symmetry": "A", "area_percent_of_strongest": 6, "kinetic_energy_and_motion": "O 100%"}, {"frequency_cm-1": 435, "symmetry": "B1", "area_percent_of_strongest": "<1", "kinetic_energy_and_motion": "O 98%; stretches Ta–O"}, {"frequency_cm-1": 452, "symmetry": "B2", "area_percent_of_strongest": 3, "kinetic_energy_and_motion": "O 98%"}, {"frequency_cm-1": 461, "symmetry": "B1", "area_percent_of_strongest": 5, "kinetic_energy_and_motion": "O 99%"}, {"frequency_cm-1": 477, "symmetry": "B3", "area_percent_of_strongest": 1, "kinetic_energy_and_motion": "O 99%"}, {"frequency_cm-1": 488, "symmetry": "B3", "area_percent_of_strongest": 4, "kinetic_energy_and_motion": "O 98%"}, {"frequency_cm-1": 490, "symmetry": "B1", "area_percent_of_strongest": 8, "kinetic_energy_and_motion": "O 98%"}, {"frequency_cm-1": 516, "symmetry": "A", "area_percent_of_strongest": 20, "kinetic_energy_and_motion": "O 98%; stretches Ta–O"}, {"frequency_cm-1": 529, "symmetry": "A", "area_percent_of_strongest": 10, "kinetic_energy_and_motion": "O 99%"}, {"frequency_cm-1": 541, "symmetry": "B2", "area_percent_of_strongest": 1, "kinetic_energy_and_motion": "O 96%"}, {"frequency_cm-1": 569, "symmetry": "B3", "area_percent_of_strongest": 1, "kinetic_energy_and_motion": "O 99%"}, {"frequency_cm-1": 607, "symmetry": "B1", "area_percent_of_strongest": "<1", "kinetic_energy_and_motion": "O 100%; stretches Ta–O"}, {"frequency_cm-1": 611, "symmetry": "B2", "area_percent_of_strongest": "<1", "kinetic_energy_and_motion": "O 97%; stretches Ta–O"}, {"frequency_cm-1": 628, "symmetry": "B3", "area_percent_of_strongest": "<1", "kinetic_energy_and_motion": "O 99%; stretches Ta–O"}, {"frequency_cm-1": 671, "symmetry": "B1", "area_percent_of_strongest": 1, "kinetic_energy_and_motion": "O 99%; stretches Ta–O"}, {"frequency_cm-1": 757, "symmetry": "A", "area_percent_of_strongest": 82, "kinetic_energy_and_motion": "O 100%; stretches Ta–O"}, {"frequency_cm-1": 841, "symmetry": "B3", "area_percent_of_strongest": "<1", "kinetic_energy_and_motion": "O 100%; stretches Ta–O"}], "optical_modes_by_where_symmetry_allows_them": {"Raman": "14A", "Raman and infrared": "18B1 + 15B2 + 16B3"}, "mean_electronic_permittivity": 4.34}, "structure": {"cell": {"a": 7.766, "b": 10.863, "c": 7.665}, "sites": [["Nd", "4a", -0.0335, 0, 0], ["Nd", "8c", 0.2326, 0.2689, 0.2588], ["Ta", "4a", 0.4985, 0, 0], ["O", "4b", 0, 0.1368, 0.25], ["O", "4b", 0, 0.442, 0.25], ["O", "4b", 0, 0.8704, 0.25], ["O", "8c", 0.1735, 0.3744, 0.5396], ["O", "8c", 0.1988, 0.3796, 0.9778]], "relaxed_in": "r²SCAN", "starting_structure": "a measured one from the Crystallography Open Database"}, "ground_state": {"method": "r²SCAN", "program": "our DFT code", "energy_above_hull_meV_per_atom": 0, "magnetic_order_without_4f_moments": "none"}, "notes_on_the_results": {"notes": ["The line at 757 cm⁻¹ is 82% as strong as the strongest, so a small error could make them change places.", "In the vibration at 368 cm⁻¹, with the largest move of an atom taken as 0.1 Å, the first-order changes of length include −0.02 to +0.02 Å for Ta–O (1.93 to 2.04 Å long, and changing most at 2.04) and −0.10 to +0.10 Å for Nd–O (2.31 to 2.61 Å long, and changing most at 2.48).", "For the three strongest lines, the sites with at least 15% of the kinetic energy are: O4 (50%), O5 (31%) and O1 (16%) in the B3 line at 368 cm⁻¹; O4 (67%) and O5 (32%) in the A line at 757 cm⁻¹; O5 (67%) and O4 (15%) in the A line at 406 cm⁻¹. An element's sites are numbered in the structure's order.", "The remaining notes are on the crystal's structure and ground state.", "The ground state's band edges weren't searched for again with spin–orbit coupling, so its gap with that may be too wide."]}, "run_times": {"this_property": ["Our DFT code, r²SCAN DFPT Γ-point phonons, permittivity and Born charges with their ground state (22 atoms, 36 k-points, 144-point k-mesh for the field's response in a reduced basis): 1.9 min on one H100 GPU.", "Our DFT code, r²SCAN DFPT Raman tensors and χ⁽²⁾ with their ground state (22 atoms, 18 k-points, 144-point k-mesh for the field's response in a reduced basis): 20 min on 16 vCPUs (AMD EPYC).", "Together these used 5.2 vCPU-hours and 1.9 min of an H100."]}}